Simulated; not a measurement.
{"formula": "AlF3", "space_group": "R-3c", "property": "band gap under pressure", "method": {"name": "r²SCAN, from cells of slightly less and more volume with the shape and atoms relaxed, at 0 K", "program": "dft", "known_error": "In our tests of r²SCAN on nine mostly stiff crystals without moments, the gap's dE/d ln V was on average 1.0 eV from the measured one and its dE/dP 7 meV per GPa, though a soft crystal's error per GPa can be many times that."}, "notes": ["The remaining notes are on the crystal's structure and ground state.", "The gap of a halide in r²SCAN is typically 25 to 35% too narrow, by our tests."], "values": {"gap_slope_with_pressure_meV_per_GPa": 159, "gap_slope_with_log_volume_eV": -6.11, "least_direct_gap_slope_with_log_volume_eV": -6.11, "hydrostatic_bulk_modulus_GPa": 38.5}, "measured": ["Measured: bulk modulus 53.06 GPa (powder, 295 K, diamond-anvil X-ray diffraction)."], "structure": {"cell": {"a": 4.883, "c": 12.483}, "sites": [["Al", "6b", 0, 0, 0], ["F", "18e", 0.4135, 0, 0.25]], "relaxed_in": "r²SCAN", "starting_structure": "a calculated one from the Materials Project"}, "ground_state": {"method": "r²SCAN", "program": "dft", "energy_above_hull_meV_per_atom": 0, "band_gap_eV": 9.08, "magnetic_order": "none"}, "notes_on_the_results": {"notes": ["With 2% less and more volume (steps of 0.02 in ln V), and the shape and atoms relaxed, the pressure changes by +0.79 and −0.75 GPa, which is a bulk modulus of 38.5 GPa. Each 1% of volume changes a by 0.49% and c by 0.02%.", "The r²SCAN gap changes by +123 meV when squeezed and by −122 meV when stretched, so dE/d ln V is −6.11 eV and dE/dP is 158.7 meV per GPa.", "The gap stays direct, so the least direct gap has nearly the same slope.", "The remaining notes are on the crystal's structure and ground state.", "The crystal's relaxation began in space group C2/c with 8 atoms in the primitive cell, and ended within 0.03 Å of the higher symmetry of space group R-3c."]}, "run_times": {"this_property": ["r²SCAN relaxation in a fixed cell, 5 runs (8 atoms, 432 k-points): from 8 s (1 step) to 14 s (3 steps) on 4 vCPUs (AMD EPYC), summing to 55 s.", "r²SCAN single point with band energies, 3 runs (8 atoms, 5×5×5 k-mesh, bands at 32 k-points): 6 s each on 4 vCPUs (AMD EPYC), summing to 18 s.", "Together these used 4.9 vCPU-minutes."]}}